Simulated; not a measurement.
{"formula": "Cs5AuP2", "space_group": "P6_3/mmc", "property": "Bader charges", "method": {"name": "r²SCAN+rVV10, with Bader's analysis of the density", "program": "our DFT code", "known_error": "In our tests on over 100 crystals, our DFT code's and VASP's mean charges of an element differed by 0.01 e in the median, and by about 0.3 e at most, in perchlorates, where our DFT code's match a calculation with all the electrons."}, "notes": ["Sites are numbered by element in the order of the structure's list, and are given only where an element's atoms differ by 0.05 e or more.", "A Bader charge is not an oxidation state: in a salt it's usually smaller, and in an alloy it also counts how the atoms share the space.", "Our own script averages the atoms' charges, and gives any maximum of the density on a bond between two like atoms of a non-metal or metalloid to those atoms.", "The values leave out spin–orbit coupling."], "caution": "The crystal's structure or ground state is in some doubt; see the notes after the results.", "structure": {"cell": {"a": 6.103, "c": 19.54}, "sites": [["Cs", "2c", "1/3", "2/3", 0.25], ["Cs", "4e", 0, 0, 0.1491], ["Cs", "4f", "1/3", "2/3", 0.0491], ["Au", "2d", "1/3", "2/3", 0.75], ["P", "4f", "1/3", "2/3", 0.6273]], "relaxed_in": "r²SCAN+rVV10", "starting_structure": "a calculated one, made by putting other elements into a structure from the Materials Project or the Crystallography Open Database and relaxing it with the learned potential PET-OMat"}, "values": {"mean_charges_e": {"Cs": 0.68, "Au": -0.65, "P": -1.36}, "charges_of_unlike_sites_e": {"Cs1": 0.72, "Cs2": 0.68, "Cs3": 0.65}, "mean_basin_volumes_Å3": {"Cs": 39.3, "Au": 32.7, "P": 41.2}}, "ground_state": {"method": "r²SCAN+rVV10", "program": "our DFT code", "energy_above_hull_meV_per_atom": 5, "magnetic_order": "none"}, "notes_on_the_results": {"notes": ["The remaining notes are on the crystal's structure and ground state.", "The crystal lies 5 meV per atom above another structure of this formula, one from our own calculations in space group R-3m.", "In r²SCAN+rVV10, a gap as narrow as this crystal's is often half the real one, or less."]}, "run_times": {"this_property": ["Our DFT code, r²SCAN+rVV10 single point with Bader charges (16 atoms, 72 k-points): 27 s on 4 vCPUs (AMD EPYC)."]}}